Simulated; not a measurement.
{"formula": "Sc2RuCu2", "space_group": "I4/mmm", "property": "relaxed structure and formation energy", "method": {"name": "r²SCAN", "program": "dft", "known_error": "On alloys and other crystals with few anions or none in our tests, it missed measured formation enthalpies by 0.05 eV per atom and volumes by 1.5% on average. Its competing phases and elements may have used one too. Put on one zero, their energies agreed within 0.13 meV per atom in nine of ten, but about one magnetic run in fifty ended in another state."}, "notes": ["A learned potential took the relaxation's first steps, and DFT finished it. No distortion of lower symmetry was looked for, except any that an order of spins or orbitals brings, so the crystal may be unstable against one.", "The hull is built from a list of measured and predicted phases of these elements, in the same method. Most of those were relaxed by a learned potential and then loosely by DFT, which in a few left the potential's cell as it was.", "In our tests the cohesive energies of 22 transition metals missed by 0.4 eV per atom on average, and a compound carries its elements' errors in proportion.", "The states at the Fermi level are averaged over about 0.1 eV.", "The formation energy is relative to hcp Sc (ferromagnetic in r²SCAN, unlike the real metal; the moments lower it by about 40 meV per atom), hcp Ru and fcc Cu.", "Our list of phases has no other structure of this formula, so none was compared."], "structure": {"cell": {"a": 3.228, "c": 14.888}, "sites": [["Sc", "4e", 0, 0, 0.3968], ["Ru", "2a", 0, 0, 0], ["Cu", "4e", 0, 0, 0.2111]], "relaxed_in": "r²SCAN", "before_relaxation": {"source": "a guess, made by putting other elements into another crystal's structure, and relaxing or resizing it with learned potentials", "space_group": "I4/mmm", "cell": {"a": 3.233, "c": 14.868}, "sites": [["Sc", "4e", 0, 0, 0.3971], ["Ru", "2a", 0, 0, 0], ["Cu", "4e", 0, 0, 0.2112]]}}, "values": {"formation_energy_eV_per_atom": -0.431, "energy_above_hull_meV_per_atom": 0, "cohesive_energy_eV_per_atom": 4.86, "band_gap_eV": 0.0, "states_at_fermi_level_per_eV_per_atom": 0.41, "unenhanced_sommerfeld_coefficient_mJ_per_K2_per_mol_of_atoms": 0.97, "density_g_per_cm3": 6.81, "volume_Å3_per_atom": 15.51, "magnetic_order": "none", "dimensions_of_bonding": 3, "is_polar": false, "nearest_neighbours_Å": {"Cu–Cu": 2.56, "Sc–Ru": 2.75}, "neighbours": {"Sc": "4 Ru at 2.75 Å, 5 Cu (1 at 2.76 and 4 at 2.79 Å) and 5 Sc (1 at 3.07 and 4 at 3.23 Å)", "Ru": "8 Sc at 2.75 Å, 2 Cu at 3.14 Å and 4 Ru at 3.23 Å", "Cu": "4 Cu at 2.56 Å, 5 Sc (1 at 2.76 and 4 at 2.79 Å) and 1 Ru at 3.14 Å"}, "lowest_mixture_of_other_formulas": [{"formula": "Sc2Cu7", "space_group": "C2/m", "share_of_atoms": 0.36, "formation_energy_eV_per_atom": -0.219, "structure_is_from": "our own calculations"}, {"formula": "Sc4Ru3Cu", "space_group": "P4/mmm", "share_of_atoms": 0.32, "formation_energy_eV_per_atom": -0.557, "structure_is_from": "Alexandria"}, {"formula": "Sc2RuCu", "space_group": "P4/mmm", "share_of_atoms": 0.32, "formation_energy_eV_per_atom": -0.488, "structure_is_from": "OQMD"}], "energy_above_that_mixture_meV_per_atom": -17}, "notes_on_the_results": {"notes": ["The relaxed crystal is itself among the listed phases, one built by analogy with a form of Sc₂PdCu₂.", "No lower state came from starting with parallel spins."]}, "run_times": {"relaxation_and_ground_state": ["The learned potential PET-MAD, first guess at the structure, which DFT may not use (5 atoms): 8 s on 4 vCPUs (Intel Xeon).", "r²SCAN single point, 5 runs (5 atoms): from 6 s (512 k-points, light settings) to 12 s (1,125 k-points) on 4 vCPUs (AMD EPYC), summing to 48 s.", "r²SCAN relaxation, 2 runs (5 atoms, 4 steps): 14 s (512 k-points) and 18 s (1,125 k-points) on 4 vCPUs (AMD EPYC).", "r²SCAN single point with band energies (5 atoms, 576 k-points, bands at 255 k-points): 11 s on 4 vCPUs (AMD EPYC).", "Together these used 6.6 vCPU-minutes."]}}